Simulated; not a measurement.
{"formula": "Na2ZnV2O7", "space_group": "P-42_1m", "property": "refractive index and optical absorption", "method": {"name": "r²SCAN by independent particles, moved to HSE06's gap, without excitons, local fields, phonons or spin–orbit coupling", "program": "dft", "known_error": "In our tests on 54 crystals with direct gaps over 1.2 eV, it missed the refractive index measured below the gap by 3% on average, while Abbe numbers were about a quarter too high, and absorption near the edge was often only half the measured."}, "notes": ["The onsets share the error of HSE06's gap. In our tests on 35 oxides of early transition metals to which it gave over 4 eV, HSE06's gap was always wider than the measured one, mostly an edge of absorption, by 1.0 eV on average.", "The remaining notes are on the crystal's structure and ground state.", "In a chromate or an alkali metal's vanadate, the gap in r²SCAN can be too wide, as four were by 15 to 23% in our tests."], "values": {"refractive_index_at_long_wavelengths": 1.83, "electronic_permittivity": 3.36, "refractive_index_at_589_nm": 1.88, "refractive_index_at_589_nm_by_polarisation": {"across c": 1.86, "along c": 1.9}, "birefringence_at_long_wavelengths": 0.037, "birefringence_at_589_nm": 0.034, "abbe_number": 27, "onset_of_direct_absorption_at_1_per_μm_eV": 4.92, "onset_above_band_gap_eV": 0.02, "onset_of_direct_absorption_at_10_per_μm_eV": 5.25, "direct_absorption_at_589_nm_per_μm": 0, "efficiency_of_an_ideal_solar_cell_0.5_μm_thick_by_direct_absorption_percent": 0.0}, "structure": {"cell": {"a": 8.248, "c": 5.062}, "sites": [["Na", "4e", 0.1639, 0.6639, 0.4915], ["Zn", "2a", 0, 0, 0], ["V", "4e", 0.3548, 0.8548, 0.0776], ["O", "2c", 0, 0.5, 0.7975], ["O", "4e", 0.3526, 0.8526, 0.7527], ["O", "8f", 0.0954, 0.171, 0.7924]], "relaxed_in": "r²SCAN", "starting_structure": "a calculated one from the Materials Project"}, "ground_state": {"method": "r²SCAN", "program": "dft", "energy_above_hull_meV_per_atom": 12, "magnetic_order": "none"}, "notes_on_the_results": {"notes": ["Every transition is moved up by 1.32 eV, which makes the least direct gap 4.91 eV, as in HSE06. That is also its band gap, to within 0.02 eV.", "The transition across r²SCAN's least direct gap, at Z, is weak: its Kane energy 2|p|²/m is 0.07 eV, as a mean over polarisations (0.00 across c and 0.22 along c). The first transition at that point whose mean Kane energy is 1 eV or more lies 0.38 eV higher.", "The polarisations' onsets lie close together: their spread, from where one reaches 1 per μm to where all do, is 0.03 eV.", "Up to 12 eV, the mean ε₂, smoothed, has 6 peaks, of which the lowest in energy and the most prominent are 3.2 at 5.6 eV, 5.5 at 6.5 eV, 4.8 at 8.5 eV and 3.5 at 10.1 eV."]}, "run_times": {"this_property": ["HSE06 single point with band energies (24 atoms, 16 k-points, bands at 1 k-point): 33 s on 16 vCPUs (AMD EPYC).", "r²SCAN single point with independent-particle optics, 2 runs (24 atoms, 54 k-points): 35 s (1 k-point for the optics, 62 empty bands) and 8.5 min (94 empty bands) on 4 vCPUs (AMD EPYC).", "Together these used 45 vCPU-minutes."]}}